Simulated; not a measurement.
{"formula": "Mn2O(BO3)", "space_group": "P2_1/c", "property": "magnetic ground state among collinear orders", "method": {"name": "r²SCAN+U (U = 1.7 eV on Mn)", "program": "dft", "known_error": "On oxides and halides with a U in our tests, it told rightly whether a magnet has a net moment or is an antiferromagnet in 158 of 184, missed measured ordered moments by 0.3 μB on average, and gave an order to 10 of 11 that really have none. Its competing phases and elements may have used one too. Put on one zero, their energies agreed within 0.13 meV per atom in nine of ten, but about one magnetic run in fifty ended in another state."}, "notes": ["The moments are spins alone, and a site's is that within a sphere whose radius is about 0.4 of its atom's shortest bond.", "A label such as Mn1 counts that element's sites, in the structure's order.", "In our tests on oxides, the gap in r²SCAN with a U missed measured ones by 0.5 eV on average, and was about as often too wide as too narrow."], "caution": "Some of these results are doubtful; see the notes after them.", "structure": {"cell": {"a": 3.262, "b": 9.521, "c": 9.802, "beta": 108.5}, "sites": [["Mn", "4e", 0.1038, 0.0975, 0.3256], ["Mn", "4e", 0.28, 0.616, 0.5601], ["B", "4e", 0.44, 0.1713, 0.6354], ["O", "4e", 0.1053, 0.5115, 0.3869], ["O", "4e", 0.3673, 0.2458, 0.5082], ["O", "4e", 0.3549, 0.0322, 0.6287], ["O", "4e", 0.408, 0.7389, 0.7324]], "relaxed_in": "r²SCAN+U (U = 1.7 eV on Mn)", "starting_structure": "a calculated one from the Materials Project"}, "values": {"magnetic_order": "antiferromagnetic", "kind_of_order_is_decided_in_this_method": true, "net_moment_μB_per_formula_unit": 0.0, "site_moments_μB": {"Mn1": [4.16, -4.16], "Mn2": [3.38, -3.38], "O1": [0.04, -0.04], "O2": [0.03, -0.03], "O3": [0.03, -0.03]}, "list_of_orders": [{"order": "the ground state's order (spins opposed in all of the Mn2–Mn2 pairs at 2.91 Å, all at 3.09 Å and none of the Mn1–Mn2 pairs at 3.34 Å)", "energy_meV_per_magnetic_atom": -9.9}, {"order": "spins opposed in none of the Mn2–Mn2 pairs at 2.91 Å, all at 3.09 Å and all of the Mn1–Mn2 pairs at 3.34 Å", "energy_meV_per_magnetic_atom": -6.7}, {"order": "spins opposed in none of the Mn2–Mn2 pairs at 2.91 Å, all at 3.09 Å and none of the Mn1–Mn2 pairs at 3.34 Å", "energy_meV_per_magnetic_atom": -4.3}, {"order": "parallel spins", "energy_meV_per_magnetic_atom": 0}]}, "measured": ["The measured magnetic order is antiferromagnetic, down to 1.8 K, by magnetisation and heat capacity, on a single crystal (Kazak et al., arXiv:1504.05870, 2015).", "A real order can be non-collinear, or repeat over a longer distance than any of the few arrangements that are calculated."], "ground_state": {"method": "r²SCAN+U", "program": "dft", "energy_above_hull_meV_per_atom": 0}, "notes_on_the_results": {"notes": ["By their coarse meshes of k-points, the list's energies can be several meV off.", "Spins are opposed in all of the Mn2–Mn2 pairs at 2.87 Å and in all at 3.07 Å. The spins form (010) layers 2.0 to 2.7 Å apart, two up and two down.", "This is the lowest state found from 52 collinear starts. The list's distances and energies, per Mn, are from rougher runs with fewer k-points, on the structure relaxed from parallel spins. With the two compared states relaxed and with the full k-points, this state lies 12.9 meV per Mn below parallel spins. The list leaves out further states, from −3.1 up.", "The electrons with a U may settle in several states, and this is the lowest that a search found in this cell."]}}